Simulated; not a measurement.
{"formula": "Mg14CuZn", "space_group": "P-6m2", "property": "electric field gradients and quadrupole couplings", "method": {"name": "r²SCAN", "program": "dft", "known_error": "In our tests on 74 crystals, 83 quadrupole couplings of various elements lay typically 10% from the measured ones, and within 25% four times in five, though small ones can be far off."}, "caution": "Some of these results are doubtful; see the notes after them.", "structure": {"cell": {"a": 6.224, "c": 9.924}, "sites": [["Mg", "2g", 0, 0, 0.2511], ["Mg", "3j", 0.8344, 0.1656, 0], ["Mg", "3k", 0.8332, 0.1668, 0.5], ["Mg", "6n", 0.495, 0.505, 0.2467], ["Cu", "1c", "1/3", "2/3", 0], ["Zn", "1d", "1/3", "2/3", 0.5]], "relaxed_in": "r²SCAN", "starting_structure": "a calculated one from the Alexandria database"}, "values": {"sites": null}, "ground_state": {"method": "r²SCAN", "program": "dft", "energy_above_hull_meV_per_atom": 62, "magnetic_order": "none"}, "notes_on_the_results": {"notes": ["The gradients are for atoms at rest. Vzz is the tensor's principal value of largest size, in 10²¹ V/m², and η its asymmetry. C_Q is the size of eQVzz/h, for ⁶³Cu, which has spin 3/2 and Q = −220 mb (Stone, IAEA, INDC(NDS)-0833, 2021). A site's number counts its element's sites in the structure's order. None is given as a value, since a gradient at Cu didn't settle.", "The gradient at Cu didn't settle, since its Vzz of about −0.10 changes by 0.18 on a coarser mesh of k-points.", "Vzz at other sites: Mg1 −0.02, Mg2 −0.14 (with η = 0.83, so of unsure sign), Mg3 +0.33, Mg4 +0.14, Zn −0.76.", "At another element's site that isn't called unsure, a coarser mesh of k-points may change the gradient by up to a quarter, or by 0.04 × 10²¹ V/m² where it is small."]}, "run_times": {"this_property": ["r²SCAN single point with electric field gradients (16 atoms, 700 k-points): 15 s on 16 vCPUs (AMD EPYC).", "r²SCAN single point with electric field gradients (16 atoms, 320 k-points): 31 s on 4 vCPUs (AMD EPYC).", "Together these used 6.1 vCPU-minutes."]}}